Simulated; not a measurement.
{"reaction": "PCl2(NEtMe) → PCl2 + NEtMe", "what": "Loss of NEtMe from dichloro(ethylmethylamino)phosphine as a radical, in the gas", "ligands": {"NEtMe": "ethylmethylamido"}, "about": "Each species is calculated as one uncharged molecule in vacuum, in its lowest form found, whatever its form in a real solid, liquid or vapour. Molecules are chosen to fill series, and some have never been made.", "series": ["Loss of NEtMe from MCl2(NEtMe) as a radical, in the gas", "Loss of X from PCl2X as a radical, in the gas", "Loss of NEtMe from P(NEtMe)Z2 as a radical, in the gas"], "method": {"program": "The DFT code, in Gaussian basis sets, with all electrons and scalar relativity (X2C).", "structures": "Shapes, conformers and spins were searched with the learned potential OrbMol-v2. The lowest few of each spin were then relaxed in PBE0-D3(BJ), which also gave the harmonic vibrations. That used x2c-TZVPPall on C and H, and the energies' basis on other atoms.", "energies": "Single points on those structures, each with a search for lower electronic states, in x2c-TZVPPall (quadruple zeta from K on) with added diffuse functions, and with no counterpoise correction. Open shells are unrestricted, and so is a singlet where that lowers it. Each species has the spin that is lowest in ωB97M-V, which is the main method. ωB97M(2) is a double hybrid.", "CCSD(T)": "On restricted Hartree–Fock orbitals, in x2c-TZVPPall, plus MP2's change on going to x2c-QZVPPall with added diffuse functions. Hf to Hg instead have cc-pwCVTZ-PP and cc-pwCVQZ-PP, with core potentials. The valence is correlated, with any shells just under it, and the rest is frozen. It isn't extrapolated to a complete basis.", "thermal_terms": "An ideal gas at 1 bar, of rigid rotors with PBE0-D3(BJ)'s unscaled harmonic vibrations. The entropy of modes under about 100 cm⁻¹ is damped by Grimme's formula. Only one conformer counts, so entropies and free energies of floppy molecules are rough. All the methods share these terms, and the spin–orbit shift.", "charges_and_bond_orders": "Intrinsic charges and spin populations come from the DFT code's own form of intrinsic atomic orbitals, and bond orders are Wiberg–Mayer indices in similar orbitals.", "spin_orbit_coupling": "Only degenerate radicals' first-order lowering is counted, from their PBE0 orbitals, or for a free atom from the DFT code's built-in PBE atom."}, "check_against_measurements": "This reaction counts as unchecked, as the check had too few cases like it. On 36 measured main-group bond enthalpies (nearly all to H, halogens or alkyls, and none of them to Ga or In), ωB97M-V is off by a mean of 10 kJ/mol (3.1%), and passes the marks that were set beforehand.", "check_of_the_search": "Of 139 random reactions that were searched again, with 2.5 times the effort and other random starts, 0 of 263 species and 2 of 32 saddles came out over 4 kJ/mol lower. The largest fall in a barrier was 41 kJ/mol (13%). The reaction enthalpies moved by a mean of 0.1 kJ/mol (0.04%). That leaves out 1 whose repeat hadn't ended.", "products_less_reactants": {"enthalpy_at_298_K_kJ_per_mol": {"ωB97M-V": 305.3, "PBE0-D3(BJ)": 288.3, "r²SCAN-D4": 272.2, "ωB97M(2)": 311.4, "CCSD(T)": 304.4}, "agreement": "The 5 values agree on its sign. They span 39 kJ/mol, or 13% of ωB97M-V's.", "its_parts_kJ_per_mol": {"ωB97M-V electronic energy": 319.9, "spin–orbit shift": 0.0, "PBE0-D3(BJ) zero-point energy": -17.0, "heating to 298 K": 2.4}, "PBE0-D3(BJ)_entropy_at_298_K_J_per_mol_K": 191, "ωB97M-V_Gibbs_energy_at_1_bar_kJ_per_mol": {"298 K": 248, "500 K": 209, "700 K": 171}, "D3(BJ)_dispersion's_part_of_PBE0's_value_kJ_per_mol": 17.8}, "the_broken_bond_in_PBE0-D3(BJ)": {"ligand": "NEtMe", "distances_Å": {"P–N": 1.653}, "bond_order": 1.04, "relaxed_force_constant_N_per_m": 449, "ligand's_intrinsic_charge_e": -0.19, "ligand's_Bader_charge_e": -0.64, "electronic_energy_to_part_the_unrelaxed_fragments_kJ_per_mol": 321, "their_relaxation_afterwards_kJ_per_mol": {"the rest": -7, "the ligand": -12}}, "ceilings_on_the_rate": {"method": "A rough ceiling, as no path was searched: the equilibrium constant, times the rate at which the two products would rejoin if every collision of hard spheres 5 Å across did so, and at most kT/h. A barrier to rejoining, a change of spin or the need to line up makes the real rate lower, perhaps by powers of ten. It's the forward rate alone, in the high-pressure limit, so a small molecule at a reactor's pressure can be far slower, and a surface far faster. The rates aren't checked against measurements, and an error of 10 kJ/mol changes one 8-fold at 300 °C. The methods share their entropies, whose error can be tenfold too, and isn't in the spread.", "200 °C": {"log10_of_the_rate_per_s": {"ωB97M-V": -13.9, "PBE0-D3(BJ)": -12.0, "r²SCAN-D4": -10.2, "ωB97M(2)": -14.5, "CCSD(T)": -13.8}, "spread_across_methods_in_powers_of_ten": 4.3, "in_ωB97M-V": {"set_by": "the products' parting", "ΔH_kJ_per_mol": 304, "log10_of_the_prefactor_of_exp(−ΔH/RT)_per_s": 19.7}}, "300 °C": {"log10_of_the_rate_per_s": {"ωB97M-V": -8.0, "PBE0-D3(BJ)": -6.5, "r²SCAN-D4": -5.0, "ωB97M(2)": -8.6, "CCSD(T)": -7.9}, "spread_across_methods_in_powers_of_ten": 3.6, "in_ωB97M-V": {"set_by": "the products' parting", "ΔH_kJ_per_mol": 303, "log10_of_the_prefactor_of_exp(−ΔH/RT)_per_s": 19.6}}, "400 °C": {"log10_of_the_rate_per_s": {"ωB97M-V": -3.9, "PBE0-D3(BJ)": -2.6, "r²SCAN-D4": -1.3, "ωB97M(2)": -4.4, "CCSD(T)": -3.8}, "spread_across_methods_in_powers_of_ten": 3.0, "in_ωB97M-V": {"set_by": "the products' parting", "ΔH_kJ_per_mol": 302, "log10_of_the_prefactor_of_exp(−ΔH/RT)_per_s": 19.5}}}, "species": [{"species": "PCl2(NEtMe)", "name": "dichloro(ethylmethylamino)phosphine", "formula": "C3H8Cl2NP", "spin": "singlet", "starts_relaxed": {"by the learned potential": 32, "by DFT, until clearly higher": 3}, "in_PBE0-D3(BJ)": {"bonds_to_the_centre": [{"ligand": "Cl", "count": 1, "distances_Å": {"P–Cl": 2.073}, "bond_order": 0.87, "relaxed_force_constant_N_per_m": 197, "ligand's_intrinsic_charge_e": -0.28}, {"ligand": "Cl", "count": 1, "distances_Å": {"P–Cl": 2.1}, "bond_order": 0.82, "relaxed_force_constant_N_per_m": 176, "ligand's_intrinsic_charge_e": -0.33}, {"ligand": "NEtMe", "count": 1, "distances_Å": {"P–N": 1.653}, "bond_order": 1.04, "relaxed_force_constant_N_per_m": 449, "ligand's_intrinsic_charge_e": -0.19}], "angles_degrees": {"Cl–P–Cl": [97], "Cl–P–N": [102, 104]}, "centre's_charge_e": {"intrinsic": 0.79, "Bader": 1.8}, "dipole_moment_D": 3.5, "highest_filled_level_eV": -7.39, "orbital_gap_eV": 6.61, "zero_point_energy_kJ_per_mol": 302.3, "entropy_at_298_K_J_per_mol_K": 411, "strongest_harmonic_infrared_bands_[cm⁻¹,km/mol]": [[467, 119], [527, 66], [1038, 118], [1237, 56], [3036, 69]], "atoms_Å": "P 0.000 0.000 0.000; Cl -1.927 0.764 -0.015; Cl -0.403 -1.725 -1.128; C 2.211 -1.814 2.112; C 1.451 -0.501 2.148; N 0.122 -0.559 1.550; C -0.843 -1.416 2.203; H 3.196 -1.688 2.564; H 2.345 -2.157 1.085; H 1.690 -2.596 2.666; H 1.336 -0.155 3.181; H 2.017 0.271 1.620; H -0.837 -1.214 3.277; H -1.840 -1.206 1.820; H -0.628 -2.476 2.042"}}, {"species": "PCl2", "name": "phosphorus dichloride", "formula": "Cl2P", "spin": "doublet", "⟨S²⟩_in_ωB97M-V": 0.753, "starts_relaxed": {"by the learned potential": 8, "by DFT, until clearly higher": 3}, "in_PBE0-D3(BJ)": {"bonds_to_the_centre": [{"ligand": "Cl", "count": 2, "distances_Å": {"P–Cl": 2.034}, "bond_order": 1.05, "relaxed_force_constant_N_per_m": 269, "ligand's_intrinsic_charge_e": -0.21}], "angles_degrees": {"Cl–P–Cl": [102]}, "centre's_charge_e": {"intrinsic": 0.42, "Bader": 1.13}, "centre's_intrinsic_spin_population": 0.84, "dipole_moment_D": 0.57, "highest_filled_level_eV": -6.64, "orbital_gap_eV": 3.46, "zero_point_energy_kJ_per_mol": 7.6, "entropy_at_298_K_J_per_mol_K": 287, "strongest_harmonic_infrared_bands_[cm⁻¹,km/mol]": [[207, 1], [524, 145], [534, 38]], "atoms_Å": "P 0.000 0.000 0.000; Cl -0.631 -0.293 1.912; Cl 1.690 -1.129 -0.078"}}, {"species": "NEtMe", "name": "ethylmethylaminyl radical", "formula": "C3H8N", "smiles": "CC[N]C", "spin": "doublet", "⟨S²⟩_in_ωB97M-V": 0.754}], "run_times": ["search over shapes, conformers and spins, with the learned potential OrbMol-v2, 3 runs (3 to 15 atoms): 11 to 77 s each on 4 vCPUs (AMD EPYC, Intel Xeon).", "PBE0-D3(BJ) relaxations and vibrations, in the DFT code (15 atoms): 92 s on 8 vCPUs (AMD EPYC).", "single points in four functionals, with PBE0's charges and bond orders, in the DFT code (15 atoms): 50 s on 8 vCPUs (AMD EPYC).", "PBE0-D3(BJ) relaxations and vibrations, in the DFT code, 2 runs (3 to 12 atoms): 29 to 32 s each on 4 vCPUs (AMD EPYC).", "single points in four functionals, with PBE0's charges and bond orders, in the DFT code, 2 runs (3 to 12 atoms): 11 to 47 s each on 4 vCPUs (AMD EPYC).", "CCSD(T) in a triple-zeta basis, and MP2 in a quadruple-zeta one, in the DFT code (15 atoms): 149 s on 16 vCPUs (AMD EPYC).", "CCSD(T) in a triple-zeta basis, and MP2 in a quadruple-zeta one, in the DFT code (3 atoms): 9 s on 4 vCPUs (AMD EPYC).", "CCSD(T) in a triple-zeta basis, and MP2 in a quadruple-zeta one, in the DFT code (12 atoms): 94 s on 8 vCPUs (AMD EPYC).", "PBE0-D3(BJ) single points of the two unrelaxed fragments, in the DFT code (3 atoms): 5 s on 4 vCPUs (AMD EPYC)."]}